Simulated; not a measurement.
{"formula": "Rb4In2S5", "space_group": "P-1", "property": "lattice thermal conductivity", "of": {"temperature_K": 600}, "method": {"name": "the phonons' Boltzmann equation with three-phonon, four-phonon and isotope scattering, and wave-like tunnelling between branches, on forces from r²SCAN+rVV10", "program": "The DFT code, phono3py 4.13 and FourPhonon 1.3, with our own scripts for the force constants", "known_error": "In our tests near 300 K, some in PBEsol, crystals that were too anharmonic for this method or had imaginary modes came out at 0.3 to 4 times the measured value."}, "notes": ["The crystal is taken as perfectly ordered, and any mixing of its elements on one kind of site, as in a solid solution, would usually lower the conductivity, and greatly if their masses differ widely.", "An element's sites are numbered in the order in which the structure lists them.", "Wavevectors q are in the reciprocal axes of the conventional cell.", "The remaining notes are on the crystal's structure and ground state.", "The gap in r²SCAN+rVV10 is typically 20 to 30% too narrow, by our tests."], "caution": "Some of these results are doubtful; see the notes after them.", "structure": {"cell": {"a": 7.529, "b": 9.31, "c": 10.845, "alpha": 73, "beta": 70.46, "gamma": 85.87}, "sites": [["Rb", "2i", 0.0059, 0.2891, 0.4136], ["Rb", "2i", 0.0399, 0.6845, 0.0479], ["Rb", "2i", 0.27, 0.9716, 0.1616], ["Rb", "2i", 0.3813, 0.3204, 0.5887], ["In", "2i", 0.3761, 0.9078, 0.6714], ["In", "2i", 0.4698, 0.5041, 0.159], ["S", "2i", 0.2279, 0.0221, 0.8498], ["S", "2i", 0.2397, 0.6102, 0.3197], ["S", "2i", 0.2847, 0.0196, 0.4588], ["S", "2i", 0.3002, 0.6319, 0.7325], ["S", "2i", 0.3251, 0.3407, 0.0694]], "relaxed_in": "r²SCAN+rVV10", "starting_structure": "a calculated one from the Materials Project"}, "values": {"conductivity_W_per_m_K": null}, "ground_state": {"method": "r²SCAN+rVV10", "program": "dft", "energy_above_hull_meV_per_atom": 1, "magnetic_order": "none"}, "notes_on_the_results": {"notes": ["The conductivity isn't settled, since in displacements as large as thermal motion's at 600 K the cubic forces are 33.4% of the harmonic ones, and we trust force constants of the lattice at rest only up to 30%. The fitted force constants give no imaginary phonon.", "Its phonons' widths are on average 29.5% of their frequencies, counting none as over 100%, where we trust this perturbation theory only up to 8%. Without four-phonon scattering, whose calculated rates are unsure once they are so high, the mean width would be 16.3%. The solution itself came to 0.25 W/(m K), as a mean over directions. That and the figures below may be far off, and count as no values. In our tests, crystals that were too anharmonic mostly came out at 0.4 to 0.9 times their measured conductivities, but CuI at 4 times. The force constants were fitted to the forces in 142 randomly displaced supercells, with Born charges found by perturbation theory with r²SCAN.", "By direction, the solution came to 0.21 W/(m K) along a, 0.25 along b and 0.27 along c, and its principal values are 0.20, 0.25 and 0.28. The lowest lies 20° from a.", "The heat capacity is 1.31 MJ/(m³ K). In displacements as large as classical thermal motion's, the cubic forces are 33% of the harmonic ones. The strongest bonds set that figure, which says little of a loosely held atom. Over all the modes, most of which carry little heat, the phonons' widths are on average 29.5% of their frequencies, and would be 16.3% without four-phonon scattering. Four-phonon collisions make 41% of the scattering of those that carry the heat.", "Half of the heat is carried by phonons below 61 cm⁻¹, and nine tenths below 310, in a spectrum that reaches 365 and whose widest gap runs from 189 to 244. Half is carried by free paths of over 0.35 nm, in modes that hold 3.4% of the heat capacity. Half is carried by phonons that are faster than 0.99 km/s, and half by those that live longer than 0.41 ps. These medians follow whichever modes still carry the heat, so more scattering can raise them.", "By frequency, in steps of 50 cm⁻¹ from zero, the shares of the heat are 45, 21, 6, 4, 0, 12 and 8%, with 3% above 350. By branch, counted from the lowest at each wavevector, the first 6 carry 6, 23, 4, 6, 1 and 1%, and the other 60 together 59%.", "These are the 8 modes with the largest shares of the heat on this mesh of 315 wavevectors, each with its number of equivalent wavevectors, its frequency, speed and lifetime, and their joint share: branch 2 at q = (0, 0, 1/5), ×2, 12 cm⁻¹, 1.9 km/s, 5.5 ps, 3.5%; branch 2 at q = (1/9, 0, 1/5), ×2, 13 cm⁻¹, 1.8 km/s, 5.3 ps, 3.1%; branch 4 at q = (0, 0, 1/5), ×2, 23 cm⁻¹, 3.2 km/s, 1.6 ps, 2.9%; branch 2 at q = (0, 1/7, 0), ×2, 9 cm⁻¹, 1.7 km/s, 6.4 ps, 2.7%; branch 2 at q = (0, 1/7, 1/5), ×2, 14 cm⁻¹, 2.0 km/s, 3.7 ps, 2.5%; branch 2 at q = (1/9, 1/7, 1/5), ×2, 15 cm⁻¹, 1.9 km/s, 3.3 ps, 2.0%; branch 2 at q = (1/9, 0, 0), ×2, 9 cm⁻¹, 1.7 km/s, 4.4 ps, 1.9%; branch 1 at q = (0, 1/7, 0), ×2, 8 cm⁻¹, 1.5 km/s, 5.3 ps, 1.7%. The modes nearest Γ also stand for the longer waves that the mesh misses, so their shares, and those of the lowest frequencies, depend on the mesh. The four-phonon rates are sampled at random, so the lifetime and share of a mode that is scattered mostly that way can be far off.", "It would be 17% higher without four-phonon scattering, the same with one isotope of each element, and the same by relaxation times. Tunnelling between modes gives 82% of it, or 0.20 W/(m K), which is left out of the shares of the heat above. Our own correction for the longest sound waves, which phono3py's mesh samples poorly, gives 2% of the conductivity. In grains of 100 nm, whose walls scatter every phonon, it is 0.24 W/(m K), or 96% as much. That includes 0.20 W/(m K) of tunnelling, which was calculated again with the walls' scattering added to the modes' widths. Of the heat in those grains, tunnelling aside, half is carried below 64 cm⁻¹ and nine tenths below 315, and the lowest three branches carry 31%. With tunnelling, the conductivity within such a grain is 0.21 W/(m K) along a, 0.25 along b and 0.26 along c. Tunnelling isn't calculated again for the mean values without four-phonon scattering and with one isotope of each element, but is held at 0.20 W/(m K).", "By the fitted force constants, the lowest optical mode at Γ is 19 cm⁻¹, with 90% of its kinetic energy on Rb (85% on Rb3); and the lowest mode of the waves that double the cell, at q = (0, 0, 1/2), is 15 cm⁻¹, with 90% of its kinetic energy on Rb (83% on Rb3). Under 40 cm⁻¹ the fit can be off by tens of cm⁻¹, and can hide a weak instability. A mode can be low because its atoms are heavy, so these shares needn't show which atom is held most loosely.", "At 600 K its phonons are strongly damped. Heat then also shifts their frequencies, which is left out, and can change the value by a third or more.", "A separate calculation of its harmonic spectrum, by frozen waves, found no imaginary mode at its own wavevectors."]}, "run_times": {"this_property": ["Drawing of randomly displaced supercells: 3 s on 4 vCPUs (AMD EPYC).", "r²SCAN+rVV10 single point, 146 runs: from 9 s (66 atoms, 4 k-points) to 1.9 min (110 atoms, 2×2×2 k-mesh) on 16 vCPUs, summing to 74 min.", "r²SCAN DFPT permittivity and Born charges with their ground state (22 atoms, 36 k-points, further k-points of its own for the field's response): 5 s on one H100 GPU.", "phono3py and FourPhonon, phonon Boltzmann transport with three-phonon scattering and randomly sampled four-phonon processes, after a fit of force constants to given forces (22 atoms, 315 three-phonon q-points): 15 min on 16 vCPUs (AMD EPYC).", "Together these used 24 vCPU-hours and 5 s of an H100."]}}